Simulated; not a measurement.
{"formula": "MgAg6Zn5", "space_group": "Immm", "property": "relaxed structure and formation energy", "method": {"name": "r²SCAN", "program": "dft", "known_error": "On alloys and other crystals with few anions or none in our tests, it missed measured formation enthalpies by 0.05 eV per atom and volumes by 1.5% on average. Its competing phases and elements may have used any of our builds. Put on one zero, their energies agreed within 0.13 meV per atom in nine of ten, but about one magnetic run in fifty ended in another state."}, "notes": ["The hull is built from a list of measured and predicted phases of these elements, in the same method. Most of those were relaxed by a learned potential and then loosely by DFT, which in a few left the potential's cell as it was.", "In our tests the cohesive energies of 22 transition metals missed by 0.4 eV per atom on average, and a compound carries its elements' errors in proportion.", "The states at the Fermi level are averaged over about 0.1 eV.", "A label such as Ag1 counts that element's sites, in the structure's order.", "The formation energy is relative to hcp Mg, fcc Ag and hcp Zn.", "Our list of phases has no other structure of this formula, so none was compared."], "structure": {"cell": {"a": 4.441, "b": 6.449, "c": 13.283}, "sites": [["Mg", "2a", 0, 0, 0], ["Ag", "4h", 0, 0.2379, 0.5], ["Ag", "8l", 0, 0.2561, 0.171], ["Zn", "2d", 0.5, 0, 0.5], ["Zn", "4i", 0, 0, 0.3323], ["Zn", "4j", 0.5, 0, 0.1603]], "relaxed_in": "r²SCAN", "before_relaxation": {"source": "a calculated one from the Alexandria database", "space_group": "Immm", "cell": {"a": 4.362, "b": 7.057, "c": 12.865}, "sites": [["Mg", "2a", 0, 0, 0], ["Ag", "4h", 0, 0.2371, 0.5], ["Ag", "8l", 0, 0.2577, 0.1686], ["Zn", "2d", 0.5, 0, 0.5], ["Zn", "4i", 0, 0, 0.3284], ["Zn", "4j", 0.5, 0, 0.1617]]}}, "values": {"formation_energy_eV_per_atom": -0.065, "energy_above_hull_meV_per_atom": 15, "cohesive_energy_eV_per_atom": 2.26, "band_gap_eV": 0.0, "states_at_fermi_level_per_eV_per_atom": 0.22, "unenhanced_sommerfeld_coefficient_mJ_per_K2_per_mol_of_atoms": 0.52, "density_g_per_cm3": 8.72, "volume_Å3_per_atom": 15.85, "magnetic_order": "none", "dimensions_of_bonding": 3, "is_polar": false, "nearest_neighbours_Å": {"Ag–Zn": 2.7, "Mg–Ag": 2.79}, "neighbours": {"Mg": "8 Ag (4 at 2.79 and 4 at 2.81 Å) and 6 Zn (4 at 3.08 and 2 at 3.22 Å)", "Ag1": "6 Zn (4 at 2.70 and 2 at 2.72 Å), 2 Mg at 2.79 Å and 5 Ag (1 at 3.07 and 4 at 3.18 Å)", "Ag2": "7 Zn at 2.71 to 2.77 Å, 1 Mg at 2.81 Å and 5 Ag (2 at 3.06, 1 at 3.15 and 2 at 3.18 Å)", "Zn1": "8 Ag (4 at 2.70 and 4 at 2.76 Å), 4 Zn at 3.15 Å and 2 Mg at 3.22 Å", "Zn2": "8 Ag (2 at 2.70, 2 at 2.71 and 4 at 2.72 Å) and 6 Zn (2 at 3.15, 2 at 3.19 and 2 at 3.23 Å)", "Zn3": "8 Ag (2 at 2.72, 2 at 2.74 and 4 at 2.77 Å), 2 Mg at 3.08 Å and 4 Zn (2 at 3.19 and 2 at 3.23 Å)"}, "lowest_mixture_of_other_formulas": [{"formula": "Ag6Zn7", "space_group": "R-3m", "share_of_atoms": 0.695, "formation_energy_eV_per_atom": -0.052, "structure_is_from": "Alexandria"}, {"formula": "MgAg3", "space_group": "Cmcm", "share_of_atoms": 0.22, "formation_energy_eV_per_atom": -0.13, "structure_is_by_analogy": true}, {"formula": "Mg2AgZn3", "space_group": "R-3m", "share_of_atoms": 0.085, "formation_energy_eV_per_atom": -0.176, "structure_is_from": "Alexandria"}], "energy_above_that_mixture_meV_per_atom": 15}, "notes_on_the_results": {"notes": ["DFT reaches this structure both by itself and after a learned potential has taken the relaxation's first steps. No distortion of lower symmetry was looked for, except any that an order of spins or orbitals brings, so the crystal may be unstable against one.", "No lower state came from starting with parallel spins."]}, "run_times": {"relaxation_and_ground_state": ["The learned potential PET-MAD, first guess at the structure, which DFT may not use (12 atoms): 8 s on 4 vCPUs (AMD EPYC).", "r²SCAN single point, 5 runs (12 atoms): from 14 s (200 k-points, light settings) to 22 s (200 k-points, spin-polarised, light settings) on 4 vCPUs (AMD EPYC), summing to 87 s.", "r²SCAN single point (12 atoms, 480 k-points): 10 s on 16 vCPUs (AMD EPYC).", "r²SCAN relaxation, 4 runs (12 atoms): from 10 s (192 k-points, 2 steps) to 32 s (480 k-points, 10 steps) on 16 vCPUs (AMD EPYC), summing to 72 s.", "r²SCAN relaxation, 2 runs (12 atoms): 13 s (72 k-points, 2 steps) and 28 s (96 k-points, 7 steps) on 4 vCPUs (AMD EPYC).", "r²SCAN single point with band energies (12 atoms, 243 k-points, bands at 193 k-points): 16 s on 16 vCPUs (AMD EPYC).", "Together these used 35 vCPU-minutes."]}}